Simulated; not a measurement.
{"formula": "La5AgSe8", "space_group": "I-4", "property": "relaxed structure and formation energy", "method": {"name": "r²SCAN+rVV10", "program": "dft", "known_error": "On compounds with a large volume per atom in our tests, it missed measured formation enthalpies by 0.06 eV per atom and volumes by 1.7% on average. Its competing phases and elements may have used any of our builds. Put on one zero, their energies agreed within 0.13 meV per atom in nine of ten, but about one magnetic run in fifty ended in another state."}, "notes": ["A learned potential took the relaxation's first steps, and DFT finished it. No distortion of lower symmetry was looked for, except any that an order of spins or orbitals brings, so the crystal may be unstable against one.", "The hull is built from a list of measured and predicted phases of these elements, in the same method. Most of those were relaxed by a learned potential and then loosely by DFT, which in a few left the potential's cell as it was.", "In our tests the cohesive energies of 22 transition metals missed by 0.4 eV per atom on average, and a compound carries its elements' errors in proportion.", "A label such as La1 counts that element's sites, in the structure's order.", "The formation energy is relative to fcc Ag, double hcp La and trigonal Se.", "Our list of phases has no other structure of this formula, so none was compared.", "The relaxed crystal is itself among the listed phases, one from the Materials Project.", "r²SCAN+rVV10 puts Cu's and Ag's filled d levels too high, so such a compound's gap is typically 0.6 to 1.1 eV too narrow, and can close."], "values": {"formation_energy_eV_per_atom": -2.106, "energy_above_hull_meV_per_atom": 16, "cohesive_energy_eV_per_atom": 5.39, "band_gap_eV": 1.68, "gap_is_direct": false, "least_direct_gap_eV": 1.94, "density_g_per_cm3": 6.48, "volume_Å3_per_atom": 26.25, "magnetic_order": "none", "dimensions_of_bonding": 3, "is_polar": false, "nearest_neighbours_Å": {"Ag–Se": 2.95, "La–Se": 3.0}, "neighbours": {"Ag": "8 Se (4 at 2.95 and 4 at 3.36 Å)", "La1": "8 Se (4 at 3.01 and 4 at 3.21 Å)", "La2": "8 Se at 3.00 to 3.34 Å", "Se1": "1 Ag at 2.95 Å and 5 La at 3.00 to 3.34 Å", "Se2": "5 La at 3.00 to 3.24 Å and 1 Ag at 3.36 Å"}, "lowest_mixture_of_other_formulas": [{"formula": "La2Se3", "space_group": "Pnma", "share_of_atoms": 0.67, "formation_energy_eV_per_atom": -2.356, "structure_is_by_analogy": true}, {"formula": "La10Se19", "space_group": "P4_2/n", "share_of_atoms": 0.259, "formation_energy_eV_per_atom": -2.102, "structure_is_from": "the Materials Project"}, {"formula": "Ag", "share_of_atoms": 0.071}], "energy_above_that_mixture_meV_per_atom": 16}, "structure": {"cell": {"a": 8.982, "c": 9.111}, "sites": [["Ag", "2a", 0, 0, 0], ["La", "2c", 0, 0.5, 0.25], ["La", "8g", 0.1303, 0.251, 0.6317], ["Se", "8g", 0.0684, 0.3176, 0.955], ["Se", "8g", 0.0777, 0.1806, 0.3138]], "relaxed_in": "r²SCAN+rVV10", "before_relaxation": {"source": "a calculated one from the Materials Project", "space_group": "I-4", "cell": {"a": 9.033, "c": 9.15}, "sites": [["Ag", "2a", 0, 0, 0], ["La", "2c", 0, 0.5, 0.25], ["La", "8g", 0.131, 0.2512, 0.6317], ["Se", "8g", 0.068, 0.3175, 0.9536], ["Se", "8g", 0.0767, 0.1821, 0.315]]}}, "notes_on_the_results": {"notes": ["Through its 8 Se, Ag shares faces with 8 La, edges with 4 La, and corners with 8 La. Through its 8 Se, La1 shares faces with 8 La, edges with 4 Ag, and corners with 8 La. Through its 8 Se, La2 shares faces with 2 Ag and 6 La, edges with 4 La, and corners with 2 Ag and 6 La.", "No moments survive from a start with parallel spins.", "The band gap is indirect, from the zone-boundary point k = (0.5, 0.5, 0) to Γ. The least direct gap lies at Γ. Here k is in the reciprocal axes of the conventional cell."]}, "run_times": {"relaxation_and_ground_state": ["r²SCAN+rVV10 single point, 2 runs (14 atoms): 13 s (3×3×3 k-mesh, spin-polarised) and 17 s (108 k-points) on 4 vCPUs (AMD EPYC 9R45).", "r²SCAN+rVV10 relaxation (14 atoms, 3×3×3 k-mesh, 5 steps): 25 s on 4 vCPUs (Intel Xeon Platinum 8375C).", "r²SCAN+rVV10 single point with band energies, 2 runs (14 atoms, 3×3×3 k-mesh): 22 s (bands at 8 k-points) and 57 s (bands at 45 k-points) on 4 vCPUs (Intel Xeon).", "Together these used 8.9 vCPU-minutes."]}}